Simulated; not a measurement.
{"formula": "Cs2CdBr4", "space_group": "Pnma", "property": "lattice thermal conductivity", "of": {"temperature_K": 600}, "method": {"name": "the phonons' Boltzmann equation with three-phonon, four-phonon and isotope scattering, and wave-like tunnelling between branches, on forces from r²SCAN+rVV10", "program": "The DFT code, phono3py 4.13 and FourPhonon 1.3, with our own scripts for the force constants", "known_error": "In our tests near 300 K, some in PBEsol, crystals that were too anharmonic for this method or had imaginary modes came out at 0.3 to 4 times the measured value."}, "notes": ["An element's sites are numbered in the order in which the structure lists them.", "Wavevectors q are in the reciprocal axes of the conventional cell.", "The remaining notes are on the crystal's structure and ground state.", "A real form can lie above another if it is made at high pressure or temperature. DFT can also misrank two forms, as r²SCAN puts rutile above anatase, and hcp Co above bcc.", "The gap of a halide in r²SCAN+rVV10 is typically 25 to 35% too narrow, by our tests."], "caution": "Some of these results are doubtful; see the notes after them.", "structure": {"cell": {"a": 10.259, "b": 7.8, "c": 13.747}, "sites": [["Cs", "4c", 0.021, 0.25, 0.1688], ["Cs", "4c", 0.3808, 0.25, 0.9138], ["Cd", "4c", 0.2778, 0.25, 0.5768], ["Br", "4c", 0.0279, 0.25, 0.9022], ["Br", "4c", 0.1809, 0.25, 0.4017], ["Br", "8d", 0.1711, 0.5159, 0.6557]], "relaxed_in": "r²SCAN+rVV10", "starting_structure": "a measured one from the Crystallography Open Database"}, "values": {"conductivity_W_per_m_K": null}, "ground_state": {"method": "r²SCAN+rVV10", "program": "dft", "energy_above_hull_meV_per_atom": 23, "magnetic_order": "none"}, "notes_on_the_results": {"notes": ["The conductivity isn't settled, since in displacements as large as thermal motion's at 600 K the cubic forces are 45.1% of the harmonic ones, and we trust force constants of the lattice at rest only up to 30%. The fitted force constants give no imaginary phonon.", "Its phonons' widths are on average 72.2% of their frequencies, counting none as over 100%, where we trust this perturbation theory only up to 8%. The solution itself came to 0.12 W/(m K), as a mean over directions. That and the figures below may be far off, and count as no values. In our tests, crystals that were too anharmonic mostly came out at 0.4 to 0.9 times their measured conductivities, but CuI at 4 times. The force constants were fitted to the forces in 50 randomly displaced supercells, with Born charges found by perturbation theory with r²SCAN.", "By direction, the solution came to 0.13 W/(m K) along a, 0.12 along b and 0.12 along c.", "The heat capacity is 1.05 MJ/(m³ K). In displacements as large as classical thermal motion's, the cubic forces are 45% of the harmonic ones. The strongest bonds set that figure, which says little of a loosely held atom. Over all the modes, most of which carry little heat, the phonons' widths are on average 72.2% of their frequencies. Four-phonon collisions make 58% of the scattering of those that carry the heat.", "Half of the heat is carried by phonons below 34 cm⁻¹, and nine tenths below 183, in a spectrum that reaches 209 and whose widest gap runs from 100 to 169. Half is carried by free paths of over 0.09 nm, in modes that hold 4.3% of the heat capacity. Half is carried by phonons that are faster than 0.65 km/s, and half by those that live longer than 0.16 ps. These medians follow whichever modes still carry the heat, so more scattering can raise them.", "By frequency, in steps of 20 cm⁻¹ from zero, the shares of the heat are 40, 14, 13, 13, 11, 0, 0, 0, 0 and 9%, with 2% above 200. By branch, counted from the lowest at each wavevector, the first 6 carry 5, 23, 5, 1, 2 and 4%, and the other 78 together 60%.", "These are the 8 modes with the largest shares of the heat on this mesh of 175 wavevectors, each with its number of equivalent wavevectors, its frequency, speed and lifetime, and their joint share: branch 2 at q = (0, 0, 1/5), ×2, 5 cm⁻¹, 1.0 km/s, 12 ps, 12.1%; branch 2 at q = (0, 0, 2/5), ×2, 10 cm⁻¹, 0.89 km/s, 3.4 ps, 2.3%; branch 2 at q = (0, 1/7, 0), ×2, 5 cm⁻¹, 1.1 km/s, 1.5 ps, 2.3%; branch 3 at q = (0, 0, 1/5), ×2, 9 cm⁻¹, 1.7 km/s, 0.69 ps, 1.9%; branch 3 at q = (0, 1/7, 0), ×2, 13 cm⁻¹, 2.0 km/s, 0.30 ps, 1.6%; branch 2 at q = (1/5, 1/7, 0), ×4, 12 cm⁻¹, 1.4 km/s, 0.36 ps, 1.5%; branch 6 at q = (1/5, 0, 0), ×2, 17 cm⁻¹, 1.8 km/s, 0.31 ps, 1.4%; branch 2 at q = (1/5, 0, 0), ×2, 7 cm⁻¹, 1.0 km/s, 0.85 ps, 1.3%. The modes nearest Γ also stand for the longer waves that the mesh misses, so their shares, and those of the lowest frequencies, depend on the mesh. The four-phonon rates are sampled at random, so the lifetime and share of a mode that is scattered mostly that way can be far off.", "It would be 11% higher without four-phonon scattering, the same with one isotope of each element, and the same by relaxation times, which treat every collision as resisting the flow. Tunnelling between modes gives 95% of it, or 0.12 W/(m K), which is left out of the shares of the heat above. In grains of 100 nm, whose walls scatter every phonon, it is 0.12 W/(m K), or 100% as much. That includes 0.12 W/(m K) of tunnelling, which was calculated again with the walls' scattering added to the modes' widths. Of the heat in those grains, tunnelling aside, half is carried below 35 cm⁻¹ and nine tenths below 183, and the lowest three branches carry 32%. With tunnelling, the conductivity within such a grain is 0.13 W/(m K) along a, 0.12 along b and 0.12 along c. Tunnelling isn't calculated again for the mean values without four-phonon scattering and with one isotope of each element, but is held at 0.12 W/(m K).", "By the fitted force constants, the lowest optical mode at Γ is 13 cm⁻¹, with 93% of its kinetic energy on Br (61% on Br3 and 32% on Br2); and the lowest mode of the waves that double the cell, at q = (0, 0, 1/2), is 9 cm⁻¹, moving the atoms mostly along b, with 48% of its kinetic energy on Br (32% on Br3 and 12% on Br2), 38% on Cs (22% on Cs2 and 16% on Cs1) and 14% on Cd. Under 40 cm⁻¹ the fit can be off by tens of cm⁻¹, and can hide a weak instability. A mode can be low because its atoms are heavy, so these shares needn't show which atom is held most loosely.", "At 600 K its phonons are strongly damped. Heat then also shifts their frequencies, which is left out, and can change the value by a third or more.", "In its harmonic spectrum, by frozen waves, a mode at Γ or on the zone's boundary is too soft, beside the calculation's noise, to be sure of its frequency or that it's real.", "The remaining notes are on the crystal's structure and ground state.", "Another structure of this formula, one built by analogy with a form of Cs₂CdCl₄, in space group I4/mmm, lies 17 meV per atom below the crystal."]}, "run_times": {"this_property": ["Drawing of randomly displaced supercells: 2 s on 4 vCPUs (AMD EPYC).", "r²SCAN+rVV10 single point, 54 runs: from 9 s (112 atoms, 1 k-point) to 41 s (140 atoms, 2 k-points) on 16 vCPUs (AMD EPYC), summing to 19 min.", "r²SCAN DFPT permittivity and Born charges with their ground state (28 atoms, 12 k-points, further k-points of its own for the field's response): 69 s on 16 vCPUs (AMD EPYC).", "phono3py and FourPhonon, phonon Boltzmann transport with three-phonon scattering and randomly sampled four-phonon processes, after a fit of force constants to given forces (28 atoms, 175 three-phonon q-points): 4.0 min on 16 vCPUs (Intel Xeon).", "Together these used 6.5 vCPU-hours."]}}